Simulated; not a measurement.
{"formula": "GeSiTe3", "space_group": "P-31m", "property": "surface energy and work function", "of": {"face": "(0 0 0 1)", "termination": "3 Te, with Si at 0.73 Å beneath it as cut"}, "method": {"name": "r²SCAN+rVV10 on a slab", "program": "dft", "known_error": "In our r²SCAN tests, work functions were 0.2 eV too low on average and up to 0.7 (37 faces of 16 crystals), and five elements' mean surface energies within 21% of measurement; compounds' are untested."}, "notes": ["The surface stress is rough: in our test on one face of a metal, it went from 0.8 to 1.9 N/m with the mesh and the thickness.", "Layers, chains or molecules can stay where the learned potential left them, with forces under the limit, so the outer atoms' moves are unsure.", "The cut breaks no bond between nearest neighbours.", "The slab is bare and stoichiometric. A learned potential (PET-OMat) chose its cut and starting positions, from which r²SCAN+rVV10 relaxed it. A reconstruction may have been missed, and no other thickness was tried.", "The values leave out spin–orbit coupling."], "structure": {"cell": {"a": 6.88, "c": 7.074}, "sites": [["Ge", "2c", "1/3", "2/3", 0], ["Si", "2e", 0, 0, 0.1633], ["Te", "6k", 0.3491, 0, 0.2659]], "relaxed_in": "r²SCAN+rVV10", "starting_structure": "a calculated one from the Open Quantum Materials Database", "slab": {"atoms": 20, "thickness_A": 14.1, "surface_cell": {"a": 6.88, "b": 6.88, "gamma": 120.0}}}, "values": {"surface_energy_J_per_m2": 0.17, "cleavage_energy_meV_per_A2": 21.5, "work_function_eV": 5.1, "tensile_surface_stress_averaged_over_directions_N_per_m": 0.1, "outer_atoms_move_out_from_slab_middle_A": {"Te": -0.01}}, "ground_state": {"method": "r²SCAN+rVV10", "program": "dft", "energy_above_hull_meV_per_atom": 10, "magnetic_order": "none"}, "run_times": {"this_property": ["The learned potential PET-OMat, first guess at the structure, which DFT may not use (10 atoms): 14 s on 4 vCPUs (AMD EPYC).", "The learned potential PET-OMat, screening and relaxations of candidate slabs, 3 runs (at most 112 atoms): from 57 s (1 face) to 6.7 min (13 faces) on 16 vCPUs (AMD EPYC), summing to 8.8 min.", "r²SCAN+rVV10 relaxation in a fixed cell, 3 runs (cell with vacuum): from 14 s (20 atoms, 36 k-points, 5 steps) to 56 s (30 atoms, 36 k-points, 5 steps) on 16 vCPUs (AMD EPYC), summing to 2.1 min.", "r²SCAN+rVV10 single point, 6 runs: from 11 s (10 atoms, 640 k-points) to 56 s (30 atoms, 48 k-points, cell with vacuum) on 16 vCPUs (AMD EPYC), summing to 3.1 min.", "Together these used 3.7 vCPU-hours.", "These runs were for 3 cuts of its faces together."]}}